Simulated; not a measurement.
{"fragment": "NH2", "formula": "H2N", "covered_by": "CH2CHCHCH2*, 2 in the cell, or 2.0 a nm²", "face": "Ru(0001)", "about": "Part of a network of reactions for the thermal atomic layer deposition of Ru on itself. The slab was cut from the crystal at rev-vdW-DF2's lattice (a = 2.711, c = 4.276 Å), and is 6.4 Å thick, with its lowest 50% of atoms held. In rev-vdW-DF2's tests of this slab with Cl, CO and an adatom, a finer k-mesh than the energies' moved an energy of adsorption by up to 0.01 eV (0.5%), a wider cell (where the site was the same) by 0.01 eV (0.6%), and more held layers by 0.07 eV (3.3%), where the percentages are of those energies' mean size.", "method": "Plane-wave PAW DFT in our DFT code. rev-vdW-DF2 made the structures and vibrations, from starts that learned potentials proposed, and r²SCAN+rVV10, optB88-vdW and RPBE are single points on those structures. optB88-vdW is close kin to rev-vdW-DF2, so their agreement shows little. RPBE has no dispersion, so it binds large fragments too weakly, to the slab and to each other. A star marks what is adsorbed. Energies are electronic, with no zero-point energy unless they say so. PET-MAD ran with D3 dispersion. The slab is Ru64, with its lowest 32 atoms held, in a cell of 1.02 nm² by 22.5 Å, with a dipole correction. Its k-mesh is 2×2 shifted for structures and 3×3 shifted for energies, which are extrapolated from a Gaussian smearing of 0.2 eV. Each energy had a search for lower electronic states. rev-vdW-DF2's also tested for a magnet, and the other methods have spin only where it found one. In a bond or a structure the slab's atoms are marked (s) and the layer's (l), and z is from the slab's highest atom under the layer alone. Atoms count as bonded within 1.22 times the sum of their covalent radii plus 0.1 Å, and hollows of different stacking aren't told apart. Wavenumbers are with the slab held still, so by the reduced mass the stretch of a bond to one of its atoms is too low, by up to about half where that atom is much the lighter. The layer is held still too, so the stretch of a heavy atom's bond to one of its light atoms can be several times too low. The layer's copies are spectators, and whatever the equation names is added to them. Every structure has that same count, which stay whole on the slab but are arranged anew, and its energy is taken against the layer alone, as its own search arranged it, which needn't be the lowest way. What is added can squeeze the spectators into the rest of a small cell, which can cost more than on a wide face at this coverage. Only a metal atom that is added, bare or in a complex, may bond to spectators, and not if one of its ligands is their like. Any other bond to one counts as another species, and so as another step. Whether such a layer would form, or last at a process's temperature, isn't tested here.", "the_layer_alone_in_rev-vdW-DF2": {"copies_by_their_bonds": {"C to 1 Ru (×2); C to 2 Ru; C to 3 Ru": 2}}, "known_errors": ["Against 9 binding energies of H, O and small molecules on Ru, Rh and Ir, derived from measurements, the mean absolute error was 0.33 eV (29% of the mean size) in rev-vdW-DF2, 0.49 (43%) in r²SCAN+rVV10, 0.33 (29%) in optB88-vdW and 0.29 (25%) in RPBE. In rev-vdW-DF2, all of them were too strong. RPBE's error is mostly that of NH₃ and two alkanes, which it binds too weakly or not at all. In rev-vdW-DF2, 7 differences between them of over 0.2 eV (0.61 on average) were 25% off, and 100% had the right sign. So rev-vdW-DF2 missed our pass mark (0.2 eV and 25%, with differences under 50% off and 85% right in sign). Trends between faces are barely tested. No measured case had a halogen, a precursor or a large ligand, or was on Mo or a compound.", "That check is of clean faces. Among spectators only two values were checked, water's binding among O on Ru and CO's barrier to burning among O on Rh (with 0.44 of a layer, against the measured 0.5), and the mean absolute error was 0.18 eV (20% of the mean size) in rev-vdW-DF2, 0.33 (37%) in r²SCAN+rVV10, 0.18 (21%) in optB88-vdW and 0.27 (30%) in RPBE. These are too few for a pass.", "A lower arrangement may exist. A fragment that is no step's reactant has seldom had such a start.", "Of 161 random states and tops on covered faces, a search twice as long from another seed found one lower by over 0.1 eV for 29 (18%), by 1.12 eV at most, and only a higher one for 25. It found one for 1 of the 2 that had none.", "In 14 random cases with no spin in the narrower cells, VASP's r²SCAN+rVV10 gave the saddles' heights over their two ends within 0.008 eV of this program's on average (1.0% of their mean size), and 0.04 eV at worst."], "search": "The learned potential PET-MAD relaxed 72 starts, and then 32 changes to the lowest. Some were set aside, as a spectator broke up (8 starts); it bonded to a spectator (2 starts). Another learned potential relaxed the lowest again. DFT relaxed 4 of the proposed structures.", "reaction": "NH3(g) → NH2* + 0.5 H2(g)", "its_energy_eV": {"covered": {"rev-vdW-DF2": -0.6, "r²SCAN+rVV10": -0.65, "optB88-vdW": -0.61, "RPBE": 0.02, "range": "0.67 eV, 143% of their mean size (0.05 eV without RPBE)", "signs": "too near zero to tell"}, "clean": {"rev-vdW-DF2": -0.75, "r²SCAN+rVV10": -0.81, "optB88-vdW": -0.73, "RPBE": -0.18}}, "rise_from_the_clean_face_eV": {"rev-vdW-DF2": 0.15, "r²SCAN+rVV10": 0.17, "optB88-vdW": 0.12, "RPBE": 0.21, "range": "0.09 eV, 55% of their mean size (0.05 eV without RPBE)", "signs": "agree"}, "in_rev-vdW-DF2": {"bonded": "N to 2 Ru", "bonded_on_the_clean_face": "N to 2 Ru", "bonds_to_the_slab_Å": {"N1–Ru(s)": [2.12, 2.13]}, "own_bonds_Å": {"N1–H2": 1.02, "N1–H3": 1.03}, "bader_charge_e": -0.37, "bader_charges_e": {"N1": -1.05, "H2": 0.34, "H3": 0.35}, "work_function_eV": {"the_layer_alone": 3.98, "with_it": 3.75}, "wavenumbers_cm-1": "179 286 463 600 617 669 1490 3314 3400", "to_the_nearest_spectators_Å": ["H2–H(l) 2.32", "H2–H(l) 2.38"], "structure_Å": "N1 0.00 0.00 1.66; H2 -0.67 -0.44 2.31; H3 0.74 0.43 2.23; Ru(s) -0.75 1.05 -0.03; Ru(s) 0.57 -1.19 0.00; H(l) -2.47 1.00 2.57; H(l) -2.77 -1.54 2.26"}, "run_times": ["a search for a fragment's layers with the learned potential PET-MAD (124 atoms): 1,649 s on 16 vCPUs (AMD EPYC).", "anneals by molecular dynamics, and relaxations with a learned potential, and not DFT (84 atoms): 85 s on one shared H100.", "relaxations with a learned potential, and not DFT, 2 runs (84 to 87 atoms): 1 to 2 s each on one shared H100.", "rev-vdW-DF2 relaxation of a slab in our DFT code, 8 runs (84 to 87 atoms): 66 to 732 s each on 16 vCPUs (AMD EPYC, Intel Xeon).", "rev-vdW-DF2 single point on a slab in our DFT code, with a search for lower electronic states, 4 runs (84 to 87 atoms): 41 to 842 s each on 16 vCPUs (AMD EPYC, Intel Xeon).", "a search for a fragment's poses with the learned potential PET-MAD (67 atoms): 60 s on 16 vCPUs (AMD EPYC).", "a search for a fragment's poses among spectators with the learned potential PET-MAD (87 atoms): 576 s on 16 vCPUs (Intel Xeon).", "r²SCAN+rVV10 single point on a slab in our DFT code, with a search for lower electronic states, 2 runs (84 to 87 atoms): 134 to 284 s each on 16 vCPUs (Intel Xeon).", "optB88-vdW single point on a slab in our DFT code, with a search for lower electronic states, 2 runs (84 to 87 atoms): 61 to 76 s each on 16 vCPUs (AMD EPYC).", "RPBE single point on a slab in our DFT code, with a search for lower electronic states, 2 runs (84 to 87 atoms): 47 to 71 s each on 16 vCPUs (AMD EPYC, Intel Xeon).", "rev-vdW-DF2 force constants of an adsorbate by finite differences in our DFT code (87 atoms): 310 s on 16 vCPUs (Intel Xeon)."]}